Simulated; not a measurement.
{"material": "amorphous La₀.₉Lu₀.₁O₁.₅ on GaN", "family": "amorphous insulators on GaN and silicon carbide", "design": {"channel": "GaN", "host": "La", "guest": "Lu", "share": 0.1, "nitrogen": 0}, "what": "one cell of amorphous La₀.₉Lu₀.₁O₁.₅", "formula": "La34Lu4O57", "method": "Quenched from the melt with the learned potential PET-MAD, which also gave the vibrations, and relaxed with its cell in r²SCAN (our DFT code). The gap with vibrations is from one snapshot, so its difference from the gap at rest is noisy. A gap is at Γ. It passes over one filled level for every 20 anions, and up to as many empty ones that are spread over fewer than ten atoms. The optical permittivity is from r²SCAN in VASP.", "check_against_measurements": {"summary": "Barriers for holes were compared with 18 photoemission values from three groups, mostly of simple oxides on GaN. A change of insulator within one group's values was 0.63 eV off, against 1.03 eV for predicting no change, but among the metal oxides alone it was hardly better than predicting no change. Barriers for electrons failed the same check (1.6 eV off, no better than no change), and oxynitrides, the interface's own dipole and the other properties are unchecked.", "properties": {"barrier for holes": {"bar": "missed, with an error in a change of 0.63 eV, where 0.5 was allowed and predicting no change gives 1.03", "least_change_taken_as_resolved": "0.65 eV"}}, "failed": {"barrier for electrons": "an error in a change of 1.63 eV, against a bar of 0.50 and 1.60 for predicting no change"}}, "known_limit": "Against 12 measured cases on GaN and SiC, ten of this method's conduction edges were within about 0.8 eV, as often high as low. MgO's was about 3 eV too low, and that of an oxide of Al and Ti 1.5 eV too high. So a change in the barrier for electrons between insulators was no better than predicting none.", "caveats": ["By our own rule, a cell is partly crystallised if its cations' strongest Bragg peak is over half a perfect crystal's. Glassy ones have 0.15 to 0.4 of it, and some lie between.", "The hybrid's gaps of these glasses can miss those of real films by about 2 eV either way. Silica's is 9.9 eV against a measured 8.9 (Afanas'ev and Stesmans, 2000), and MgO's barriers on GaN are 2.3 eV for holes and 0.1 for electrons, against a measured 1.2 and 2.8 (Supardan and colleagues, 2019)."], "quench_ps": 13.8, "partly_crystallised": false, "density_g_cm3": 6.541, "optical_permittivity_zz": 4.241, "gap_ev": {"r2scan": 3.626, "hse06": 4.663, "dielectric_dependent_pbe0": 5.277, "dielectric_dependent_pbe0_with_vibrations": 4.962}, "cations": {"La": {"anions_around": 6.676, "median_bond_angstrom": 2.479}, "Lu": {"anions_around": 5.75, "median_bond_angstrom": 2.222}}, "largest_force_left_ev_angstrom": 0.056, "structure_from_learned_potential": {"lattice_angstrom": [[11.693, 0.0, 0.0], [0.0, 11.693, 0.0], [0.0, 0.0, 11.693]], "sites_fractional": [["O", 0.7567, 0.8702, 0.8061], ["La", 0.8028, 0.6797, 0.2796], ["Lu", 0.1244, 0.171, 0.0983], ["O", 0.2044, 0.1356, 0.9324], ["La", 0.3565, 0.0663, 0.6073], ["Lu", 0.9131, 0.8281, 0.8772], ["O", 0.0913, 0.9992, 0.1704], ["O", 0.4996, 0.4364, 0.6044], ["La", 0.0887, 0.8143, 0.0901], ["O", 0.5928, 0.116, 0.3867], ["La", 0.4509, 0.7534, 0.0847], ["La", 0.1417, 0.7001, 0.756], ["La", 0.3135, 0.7869, 0.5025], ["O", 0.1314, 0.6795, 0.5244], ["O", 0.3877, 0.9695, 0.4411], ["La", 0.735, 0.5866, 0.8479], ["O", 0.4473, 0.0941, 0.87], ["La", 0.5935, 0.4584, 0.12], ["La", 0.1917, 0.6209, 0.2789], ["O", 0.3889, 0.5512, 0.1703], ["O", 0.0992, 0.8724, 0.8823], ["O", 0.8493, 0.5281, 0.6552], ["O", 0.2994, 0.1561, 0.1669], ["O", 0.902, 0.9665, 0.5217], ["La", 0.7792, 0.8049, 0.6094], ["O", 0.198, 0.3553, 0.0559], ["La", 0.2807, 0.344, 0.2508], ["La", 0.0115, 0.4927, 0.9937], ["La", 0.8948, 0.0318, 0.1983], ["O", 0.5355, 0.9689, 0.1731], ["O", 0.1119, 0.3995, 0.6151], ["Lu", 0.5, 0.6207, 0.3225], ["O", 0.4317, 0.788, 0.2903], ["La", 0.3946, 0.2247, 0.0001], ["La", 0.5532, 0.3153, 0.7598], ["O", 0.8464, 0.4947, 0.3729], ["La", 0.2949, 0.9536, 0.8946], ["O", 0.1106, 0.4568, 0.3551], ["O", 0.6228, 0.6635, 0.1709], ["La", 0.0306, 0.8366, 0.4329], ["O", 0.1502, 0.6137, 0.0818], ["O", 0.738, 0.1659, 0.7775], ["O", 0.8165, 0.4291, 0.0937], ["O", 0.9235, 0.6513, 0.9092], ["La", 0.1166, 0.2503, 0.4849], ["La", 0.7617, 0.1212, 0.507], ["O", 0.4777, 0.3051, 0.2144], ["O", 0.5946, 0.2845, 0.0089], ["O", 0.1492, 0.5197, 0.8456], ["O", 0.5306, 0.5747, 0.9415], ["O", 0.9741, 0.3295, 0.8697], ["La", 0.6826, 0.5251, 0.5292], ["O", 0.3601, 0.3574, 0.8463], ["La", 0.7947, 0.2466, 0.963], ["La", 0.1646, 0.3017, 0.8065], ["O", 0.7509, 0.8891, 0.2574], ["O", 0.5126, 0.1772, 0.6301], ["O", 0.5919, 0.465, 0.3488], ["O", 0.8052, 0.184, 0.3039], ["O", 0.6314, 0.7053, 0.4273], ["O", 0.646, 0.6577, 0.6919], ["O", 0.6557, 0.9561, 0.5785], ["O", 0.3144, 0.7206, 0.9005], ["La", 0.3075, 0.4825, 0.5774], ["La", 0.6111, 0.0095, 0.7791], ["O", 0.9499, 0.1887, 0.5788], ["La", 0.5228, 0.2958, 0.4462], ["La", 0.6098, 0.152, 0.1962], ["La", 0.0287, 0.012, 0.672], ["O", 0.2024, 0.8187, 0.3298], ["La", 0.5794, 0.9038, 0.3761], ["O", 0.7107, 0.3181, 0.5579], ["O", 0.406, 0.9033, 0.7154], ["O", 0.8792, 0.7127, 0.4638], ["La", 0.8658, 0.3332, 0.6936], ["O", 0.168, 0.9247, 0.5726], ["O", 0.9435, 0.202, 0.0966], ["La", 0.9893, 0.5433, 0.5058], ["O", 0.7244, 0.4017, 0.8271], ["O", 0.0006, 0.7226, 0.2538], ["O", 0.1827, 0.1555, 0.662], ["Lu", 0.6878, 0.8976, 0.0748], ["O", 0.3468, 0.5919, 0.4209], ["O", 0.5572, 0.8484, 0.9462], ["La", 0.3074, 0.974, 0.2518], ["O", 0.2905, 0.8806, 0.0778], ["O", 0.7369, 0.0686, 0.0609], ["La", 0.4756, 0.7228, 0.782], ["O", 0.3238, 0.6589, 0.6667], ["O", 0.8813, 0.8708, 0.0529], ["La", 0.3115, 0.5276, 0.9685], ["O", 0.0977, 0.2361, 0.2814], ["O", 0.3167, 0.2999, 0.4534], ["La", 0.9135, 0.3434, 0.2568], ["O", 0.9701, 0.8099, 0.6987]]}, "structure_after_r2scan": {"lattice_angstrom": [[11.61, 0.156, 0.037], [0.156, 11.911, 0.266], [0.037, 0.266, 11.636]], "sites_fractional": [["O", 0.7432, 0.8508, 0.8106], ["La", 0.8085, 0.6798, 0.278], ["Lu", 0.1204, 0.1765, 0.1087], ["O", 0.2042, 0.141, 0.9434], ["La", 0.3689, 0.0779, 0.5861], ["Lu", 0.9054, 0.8211, 0.8782], ["O", 0.0887, 0.003, 0.1802], ["O", 0.4962, 0.4315, 0.5949], ["La", 0.0885, 0.8189, 0.088], ["O", 0.5808, 0.1139, 0.3918], ["La", 0.445, 0.7548, 0.0775], ["La", 0.1451, 0.7063, 0.7575], ["La", 0.3157, 0.7896, 0.5047], ["O", 0.1354, 0.6755, 0.5367], ["O", 0.3862, 0.9637, 0.4347], ["La", 0.7383, 0.5718, 0.8449], ["O", 0.4477, 0.1062, 0.8681], ["La", 0.5953, 0.4617, 0.1191], ["La", 0.2044, 0.626, 0.2805], ["O", 0.391, 0.5569, 0.1707], ["O", 0.0919, 0.8806, 0.8766], ["O", 0.8481, 0.519, 0.653], ["O", 0.2984, 0.161, 0.1777], ["O", 0.8962, 0.9644, 0.5136], ["La", 0.7776, 0.8009, 0.6108], ["O", 0.1997, 0.3584, 0.0543], ["La", 0.2813, 0.3465, 0.2542], ["La", 0.0159, 0.4897, 0.9946], ["La", 0.8871, 0.0263, 0.1983], ["O", 0.5296, 0.9731, 0.1732], ["O", 0.0964, 0.3866, 0.6243], ["Lu", 0.5096, 0.6281, 0.3184], ["O", 0.4325, 0.79, 0.2835], ["La", 0.3916, 0.2254, 0.0019], ["La", 0.5476, 0.3097, 0.7563], ["O", 0.874, 0.4958, 0.3636], ["La", 0.2912, 0.9679, 0.8836], ["O", 0.1653, 0.4632, 0.3926], ["O", 0.6283, 0.6797, 0.1614], ["La", 0.0282, 0.8338, 0.4334], ["O", 0.1479, 0.6123, 0.0836], ["O", 0.7486, 0.1564, 0.7788], ["O", 0.8059, 0.4269, 0.0881], ["O", 0.9195, 0.6471, 0.9112], ["La", 0.1211, 0.2546, 0.4895], ["La", 0.7539, 0.1161, 0.5125], ["O", 0.4794, 0.314, 0.2257], ["O", 0.5908, 0.2867, 0.016], ["O", 0.1501, 0.5235, 0.8426], ["O", 0.532, 0.5797, 0.9393], ["O", 0.9729, 0.3309, 0.8731], ["La", 0.6815, 0.5246, 0.5332], ["O", 0.3591, 0.3602, 0.8438], ["La", 0.7901, 0.2431, 0.9626], ["La", 0.1643, 0.2999, 0.8084], ["O", 0.7478, 0.8864, 0.2574], ["O", 0.5309, 0.1715, 0.6306], ["O", 0.6111, 0.4731, 0.3371], ["O", 0.7896, 0.1737, 0.3029], ["O", 0.6328, 0.7052, 0.427], ["O", 0.6431, 0.6511, 0.6908], ["O", 0.6498, 0.9493, 0.5823], ["O", 0.3114, 0.7214, 0.899], ["La", 0.302, 0.4912, 0.573], ["La", 0.6098, 0.0095, 0.7827], ["O", 0.9508, 0.183, 0.5723], ["La", 0.5304, 0.3035, 0.4387], ["La", 0.5999, 0.1489, 0.1976], ["La", 0.0303, 0.008, 0.6674], ["O", 0.2046, 0.8145, 0.332], ["La", 0.5798, 0.9022, 0.3762], ["O", 0.7186, 0.3202, 0.5471], ["O", 0.4042, 0.9144, 0.7142], ["O", 0.8788, 0.7081, 0.4653], ["La", 0.8691, 0.3228, 0.6899], ["O", 0.1637, 0.9203, 0.5658], ["O", 0.937, 0.2, 0.1017], ["La", 0.9951, 0.5429, 0.5107], ["O", 0.7165, 0.3914, 0.818], ["O", 0.0036, 0.728, 0.2552], ["O", 0.1895, 0.1449, 0.6702], ["Lu", 0.6806, 0.8949, 0.0767], ["O", 0.3616, 0.6024, 0.4254], ["O", 0.5434, 0.8631, 0.9451], ["La", 0.3076, 0.97, 0.2457], ["O", 0.2844, 0.8852, 0.0699], ["O", 0.7315, 0.0645, 0.0609], ["La", 0.4795, 0.7316, 0.7815], ["O", 0.333, 0.6577, 0.6701], ["O", 0.8793, 0.8687, 0.0529], ["La", 0.3129, 0.5286, 0.9645], ["O", 0.0874, 0.2618, 0.2812], ["O", 0.3259, 0.2723, 0.46], ["La", 0.8899, 0.3336, 0.2584], ["O", 0.9653, 0.8097, 0.6985]]}, "run_times": ["r²SCAN and HSE06 on the channel's crystal in our DFT code (4 atoms): 11 s on 16 vCPUs (Intel Xeon).", "melt, quench and vibrations of the glass with PET-MAD, 6 runs (95 atoms): 823 to 1,118 s each on 4 vCPUs (AMD EPYC, Intel Xeon).", "r²SCAN relaxation of the glass in our DFT code, 6 runs (95 atoms): 360 to 1,036 s each on 16 vCPUs (Intel Xeon).", "levels of the glass in our DFT code, once with HSE06 and twice with dielectric-dependent PBE0, 6 runs (95 atoms): 427 to 945 s each on 16 vCPUs (Intel Xeon).", "melt and quench of the insulator on the channel with PET-MAD, 10 runs (277 atoms): 819 to 1,405 s each on 16 vCPUs (AMD EPYC, Intel Xeon).", "r²SCAN relaxation of the stack in our DFT code, 10 runs (367 atoms): 796 to 1,752 s each on 16 vCPUs (Intel Xeon)."]}